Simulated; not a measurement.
{"formula": "Y2Mg3Ru2", "space_group": "C2/m", "property": "Mössbauer parameters", "of": {"nucleus": "99Ru"}, "method": {"name": "r²SCAN", "program": "dft", "known_error": "In our tests its isomer shifts missed 11 measured ones by 0.06 mm/s on average, of a range of 1.9."}, "notes": ["The parameters are for atoms at rest. Velocities are for the γ ray of 89.4 keV. The coupling is eQVzz, for the excited level's tabulated quadrupole moment Q of +231 mb (Stone, IAEA, INDC(NDS)-0833, 2021).", "The isomer shift is against Ru metal, from the density at the nucleus by a straight line that is fitted to the measured shifts of 11 sites. Four of those are complex ions, which we calculated in salts of our own choice. We haven't compared this nucleus's calculated couplings with measured ones."], "structure": {"cell": {"a": 10.114, "b": 4.39, "c": 6.971, "beta": 99.37}, "sites": [["Y", "4i", 0.3702, 0, 0.6314], ["Mg", "2a", 0, 0, 0], ["Mg", "4i", 0.3176, 0, 0.1402], ["Ru", "4i", 0.0795, 0, 0.6472]], "relaxed_in": "r²SCAN", "starting_structure": "a calculated one from the Open Quantum Materials Database"}, "values": {"sites": {"Ru": {"isomer_shift_mm_per_s": 0.13, "quadrupole_coupling_mm_per_s": 0.31, "Vzz_1e21_V_per_m2": 3.99, "asymmetry": 0.05, "Vzz_axis": "towards a neighbouring Ru"}}}, "ground_state": {"method": "r²SCAN", "program": "dft", "energy_above_hull_meV_per_atom": 19, "magnetic_order": "none"}, "notes_on_the_results": {"notes": ["By Löwdin's projections, Ru's d orbitals hold 7.76 electrons, and dxy + dx²−y² − (dxz + dyz)/2 − dz² is +0.25, with z along the axis of Vzz. These counts move charge from anions to cations, so they compare only between sites with like neighbours, and to about 0.03 electron. A positive imbalance makes Vzz more positive, but uneven p orbitals, which aren't counted, often outweigh it."]}, "run_times": {"this_property": ["r²SCAN single point with electric field gradients, 2 runs (7 atoms): 14 s (1,350 k-points) and 25 s (2,916 k-points) on 16 vCPUs (AMD EPYC).", "r²SCAN single point (7 atoms, 576 k-points): 34 s on 4 vCPUs (AMD EPYC).", "Together these used 13 vCPU-minutes."]}}